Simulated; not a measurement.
{"formula": "In8SbAs7", "space_group": "F-43m", "property": "core-level shift in X-ray photoemission", "of": {"line": "Sb 3d", "reference": "antimony, in space group 166"}, "method": {"name": "r²SCAN without spin–orbit coupling, with a core electron taken out of one atom in a supercell of 64 atoms, and the valence electrons relaxed (ΔSCF). Our own script subtracts the reference crystal's result", "program": "VASP 6.6.1", "known_error": "In our tests on 43 lines of metals it missed the measured shifts by 0.3 eV on average, and Pd's and Pt's in intermetallics were about 0.6 too high."}, "notes": ["A positive shift is a higher binding energy than the reference's. The initial-state part is from the level's depth in the ground state, and the screening part is positive where the hole is screened less well than in the reference. Satellites, vibrations and surfaces are left out.", "The level's depth is from the crystal's own cell, and the screening part from two runs of the supercell with the same settings, with the hole and without. There the hole's atom is a species of its own, and the others may have softer PAW files.", "The reference was calculated at its measured structure."], "caution": "Some of these results are doubtful; see the notes after them.", "values": {"binding_energy_from_the_fermi_level_eV": 527.08, "binding_energy_shift_eV": -1.12, "initial_state_part_eV": -1.39, "screening_part_eV": 0.28, "counted_from": "the Fermi level", "reference_counted_from": "the Fermi level"}, "structure": {"cell": {"a": 12.278}, "sites": [["In", "16e", 0.1295, 0.1295, 0.1295], ["In", "16e", 0.6247, 0.6247, 0.6247], ["Sb", "4a", 0, 0, 0], ["As", "4b", 0.5, 0.5, 0.5], ["As", "24g", 0.5005, 0.25, 0.25]], "relaxed_in": "r²SCAN+rVV10", "starting_structure": "an ordered model of a disordered alloy, made by putting other elements into a structure from the Materials Project or the Crystallography Open Database and relaxing it with the learned potential PET-OMat"}, "ground_state": {"method": "r²SCAN+rVV10", "program": "our DFT code", "energy_above_hull_meV_per_atom": 12, "magnetic_order": "none"}, "notes_on_the_results": {"notes": ["The crystal has too few states at the Fermi level to take the hole's electron, so the supercell is left charged, with no correction for that. The energies may be too low by 0.1 to 0.3 eV.", "The remaining notes are on the crystal's structure and ground state.", "The ground state's bands, in r²SCAN+rVV10, touch or overlap only slightly, and that functional can close a real gap."]}, "run_times": {"this_property": ["VASP, r²SCAN ground state with its core levels, 2 runs: 48 s (2 atoms, 3,584 k-points) and 9.4 min (16 atoms, 6×6×6 k-mesh) on 16 vCPUs (AMD EPYC).", "VASP, r²SCAN ΔSCF core-level binding energy from a ground state and a core-hole run, 3 runs (3×3×3 k-mesh): from 2.2 min (32 atoms) to 7.8 min (64 atoms) on 16 vCPUs (AMD EPYC), summing to 15 min.", "Together these used 6.8 vCPU-hours.", "Its runs, timed or not, include those on its reference."]}}